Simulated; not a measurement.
{"material": "amorphous SiO₂/largely crystalline HfO₂ with an oxide layer of 75% Na and 25% Li", "family": "dipole layers between amorphous silica and largely crystalline hafnia", "design": {"dopant": "Li", "codopant": "Na", "share": 75}, "added_cations_1e14_per_cm2": {"Li": 1.81, "Na": 5.44}, "method": "Learned potentials made this structure. NEP89 quenched the two films, and PET-MAD relaxed them, and then, with every mass set to 25 u, melted the middle of the stack at 5000 K, held it at 3200 K for 4.5 ps, cooled it to 1400 K in 9 ps and then to 100 K, and relaxed it. r²SCAN at 500 eV (PAW, Γ point, dipole correction) then relaxed it for up to 12 steps, towards 0.12 eV/Å. Atoms tagged 0 stayed where the potentials put them, and those tagged 2 moved as one body. The undoped stacks' and crystalline oxides' values were calculated beforehand in the DFT code, with the same PAW files. A threshold shift is the vacuum step of a blank, which is the same stack with a layer of HfO₂, less this stack's.", "check_against_measurements": "This method missed its check: for six elements, differences between mean shifts were 0.32 V off, where 0.25 was allowed and predicting no change gives 0.44. That supports a large change's direction, and not its size. The other quantities are unchecked. No measured shift was compared for Li. No measured shift was compared for Na.", "limits": "There is no silicon channel, gate metal or fixed charge, and the layer was put at the interface by hand. The potentials have no explicit long-range electrostatics. PET-MAD's energies favour large dipoles more than r²SCAN's do, so it probably exaggerates differences between layers. The slab's free faces can set its gap. The melt's height is fixed by an assumed volume for each oxide, which the added thickness mostly repeats.", "note": "This is one small glass. Its step scatters from glass to glass by 0.6 to 1.2 V, depending on the layer, so only the mean of many is a prediction. A state's shares are as the DFT code divides it among the atoms, and another division would give other shares.", "zero_of_the_shifts": "The blank only adds HfO₂ to HfO₂, which should shift nothing, yet its vacuum step lies 0.26 ± 0.05 V from that of the stack with no layer, for an unknown cause. So the zero of these shifts is unsure by about that much, and those from the blank were mostly more negative than the measured ones.", "threshold_shift_of_all_cells_V": {"mean": -1.454, "standard_error": 0.088, "cells": 125, "mean_from_the_stack_with_no_layer": -1.189}, "r2SCAN": {"vacuum_step_hafnia_less_silica_eV": 0.121, "slab_gap_eV": 3.715, "highest_filled_state_shares": {"Si": 0.0, "O": 0.95, "Hf": 0.04, "Na": 0.0, "Li": 0.0}, "lowest_empty_state_shares": {"Si": 0.13, "O": 0.62, "Hf": 0.04, "Na": 0.2, "Li": 0.01}, "threshold_shift_V": -2.426, "largest_force_left_eV_per_angstrom": 0.076, "dopants": {"Li": {"effective_coordination_number": 3.02, "oxygen_bond_angstrom": 1.885, "share_of_its_oxygens_on_Si": 0.33, "share_of_its_oxygens_on_Hf": 0.83}, "Na": {"effective_coordination_number": 4.15, "oxygen_bond_angstrom": 2.425, "share_of_its_oxygens_on_Si": 0.68, "share_of_its_oxygens_on_Hf": 0.45}}, "Si_O_Si_bridges": 43, "oxygens_on_one_Si": 10, "O_O_bonds": 0}, "structure_from_the_learned_potentials": {"cell_angstrom": [10.5, 10.5, 28.0], "elements": "Si O Si Si Si O O Si O O Si O O O O O Si O Si O O O O Si O Si Si O O O O Si O O O Si Si Si O O O Si Si Si Si O Si O O O O O O Si O O Si O O O O O O O O O Si O O Si O O Hf Hf O O O O Hf O Hf O O O O O O O Hf O O O O Hf Hf O O O Hf Hf O O Hf Hf O O O Hf O O O O O O O Hf Hf O Hf O O O O O O O O Hf O Hf O Hf Hf O O Hf O Hf O Hf O Hf Hf O O Na Na Li O Na Na Li Na O O Na", "tags": "000101000001100001110101011000110100001110110110101011000011010011101011212221211122111211212222122122212211221122212211112211121211211221221111111111111111", "positions_angstrom": [[4.517, 4.554, 6.143], [3.075, 4.313, 6.836], [4.161, 9.939, 6.16], [6.551, 6.9, 13.481], [8.043, 7.101, 6.226], [4.359, 0.629, 10.166], [4.951, 3.144, 5.487], [3.866, 0.668, 8.641], [1.1, 3.578, 8.503], [8.564, 9.489, 8.592], [5.426, 1.963, 6.504], [9.283, 1.522, 13.526], [0.678, 2.534, 14.861], [9.339, 2.092, 8.231], [1.422, 2.11, 6.396], [8.844, 5.83, 5.629], [1.598, 0.598, 6.976], [5.227, 7.896, 13.774], [2.437, 9.796, 14.882], [6.833, 10.007, 10.405], [9.036, 8.365, 6.288], [7.377, 4.47, 10.616], [6.899, 2.22, 7.069], [10.217, 4.784, 11.619], [2.257, 0.732, 8.455], [6.784, 5.906, 10.654], [7.978, 8.93, 10.01], [7.51, 6.721, 7.723], [4.508, 1.939, 7.857], [8.569, 0.456, 6.334], [1.364, 6.13, 14.376], [9.244, 7.606, 12.168], [5.689, 4.797, 7.25], [3.433, 3.311, 15.375], [2.621, 10.382, 5.941], [6.006, 6.187, 8.022], [9.541, 4.578, 6.345], [8.461, 1.982, 6.85], [4.696, 8.938, 11.457], [5.52, 6.024, 9.557], [9.183, 8.902, 11.155], [9.264, 9.726, 7.124], [2.203, 2.291, 15.516], [1.473, 6.634, 12.888], [1.624, 3.633, 6.95], [0.862, 9.582, 15.099], [3.987, 8.371, 12.782], [5.227, 0.574, 5.689], [7.479, 7.394, 10.23], [0.638, 4.596, 6.086], [1.17, 1.73, 12.314], [5.017, 7.252, 7.301], [2.996, 7.098, 12.43], [5.452, 10.388, 11.182], [9.304, 4.631, 7.978], [4.519, 5.859, 5.152], [5.155, 7.275, 5.675], [0.322, 10.137, 7.169], [7.978, 7.705, 13.202], [5.594, 0.848, 12.428], [6.736, 7.377, 5.291], [2.91, 9.483, 13.289], [4.384, 8.617, 5.254], [4.37, 9.854, 7.8], [9.248, 6.081, 11.618], [9.995, 3.732, 10.43], [0.127, 2.404, 13.249], [8.979, 3.137, 5.828], [0.286, 7.788, 12.717], [10.008, 3.449, 8.863], [2.799, 0.908, 14.882], [10.05, 3.909, 12.947], [3.71, 2.939, 21.328], [1.959, 6.615, 18.696], [8.953, 1.528, 20.842], [3.712, 1.566, 22.802], [1.963, 4.057, 21.026], [1.917, 2.362, 17.112], [0.211, 2.942, 21.323], [5.398, 4.766, 17.01], [5.662, 1.268, 18.799], [1.948, 5.119, 17.012], [5.459, 1.528, 20.842], [3.708, 6.826, 22.773], [9.13, 2.841, 17.24], [0.211, 8.06, 19.173], [5.33, 7.771, 17.214], [1.965, 9.313, 21.014], [5.653, 6.416, 18.575], [3.802, 2.749, 18.976], [7.211, 4.387, 22.846], [9.081, 0.154, 16.513], [3.707, 4.384, 22.848], [0.214, 8.196, 21.294], [5.459, 5.535, 22.412], [8.959, 4.054, 21.031], [3.82, 0.235, 19.146], [3.716, 9.622, 22.832], [8.963, 0.272, 22.42], [0.233, 9.316, 17.176], [5.458, 4.054, 21.036], [0.213, 4.387, 22.841], [7.213, 8.193, 21.298], [3.581, 4.021, 17.412], [0.21, 6.826, 22.766], [5.456, 6.782, 20.82], [2.1, 10.19, 17.37], [8.918, 1.48, 18.764], [5.468, 9.311, 21.017], [1.963, 6.786, 20.816], [0.064, 0.192, 18.69], [7.529, 5.592, 17.983], [7.208, 1.568, 22.803], [0.215, 9.624, 22.832], [0.212, 1.568, 22.793], [8.984, 1.842, 15.562], [3.715, 8.194, 21.296], [7.208, 6.827, 22.774], [7.36, 4.635, 16.155], [3.497, 8.03, 19.134], [1.215, 5.495, 11.693], [5.288, 0.323, 17.024], [8.955, 6.783, 20.817], [7.217, 9.623, 22.837], [0.002, 5.616, 18.306], [3.734, 5.538, 18.804], [9.245, 5.075, 15.671], [1.962, 5.535, 22.405], [7.224, 2.752, 15.343], [7.208, 2.94, 21.329], [0.304, 2.606, 19.302], [8.977, 6.885, 18.703], [8.96, 5.534, 22.407], [1.531, 7.644, 17.013], [7.184, 7.805, 19.198], [5.466, 0.272, 22.421], [1.966, 1.53, 20.84], [0.351, 6.125, 16.155], [8.963, 9.312, 21.015], [1.966, 0.272, 22.418], [7.352, 0.213, 18.799], [1.927, 1.186, 18.796], [3.961, 9.36, 17.619], [7.132, 2.705, 19.204], [3.526, 8.902, 15.632], [7.223, 9.237, 17.129], [5.269, 1.46, 14.938], [0.17, 3.771, 17.926], [6.647, 5.946, 14.752], [0.188, 10.14, 12.77], [3.45, 5.72, 10.537], [4.649, 7.347, 15.56], [7.328, 2.62, 12.018], [6.073, 6.195, 12.107], [9.417, 7.701, 16.843], [3.257, 1.259, 12.326]]}, "structure_after_r2SCAN": {"cell_angstrom": [10.5, 10.5, 28.0], "elements": "Si O Si Si Si O O Si O O Si O O O O O Si O Si O O O O Si O Si Si O O O O Si O O O Si Si Si O O O Si Si Si Si O Si O O O O O O Si O O Si O O O O O O O O O Si O O Si O O Hf Hf O O O O Hf O Hf O O O O O O O Hf O O O O Hf Hf O O O Hf Hf O O Hf Hf O O O Hf O O O O O O O Hf Hf O Hf O O O O O O O O Hf O Hf O Hf Hf O O Hf O Hf O Hf O Hf Hf O O Na Na Li O Na Na Li Na O O Na", "tags": "000101000001100001110101011000110100001110110110101011000011010011101011212221211122111211212222122122212211221122212211112211121211211221221111111111111111", "positions_angstrom": [[4.517, 4.554, 6.143], [3.075, 4.313, 6.836], [4.161, 9.939, 6.16], [6.598, 6.994, 13.531], [8.043, 7.101, 6.226], [4.356, 0.662, 10.159], [4.951, 3.144, 5.487], [3.866, 0.668, 8.641], [1.1, 3.578, 8.503], [8.564, 9.489, 8.592], [5.426, 1.963, 6.504], [9.479, 1.677, 13.654], [0.853, 2.829, 14.925], [9.339, 2.092, 8.231], [1.422, 2.11, 6.396], [8.844, 5.83, 5.629], [1.598, 0.598, 6.976], [5.29, 8.007, 13.841], [2.606, 10.083, 15.003], [6.845, 10.101, 10.369], [9.036, 8.365, 6.288], [7.439, 4.571, 10.663], [6.899, 2.22, 7.069], [10.294, 4.908, 11.617], [2.257, 0.732, 8.455], [6.813, 5.994, 10.692], [7.98, 9.002, 10.035], [7.51, 6.721, 7.723], [4.508, 1.939, 7.857], [8.569, 0.456, 6.334], [1.439, 6.345, 14.471], [9.294, 7.72, 12.181], [5.689, 4.797, 7.25], [3.604, 3.613, 15.469], [2.621, 10.382, 5.941], [6.006, 6.187, 8.022], [9.541, 4.578, 6.345], [8.461, 1.982, 6.85], [4.772, 9.067, 11.545], [5.559, 6.051, 9.567], [9.191, 9.006, 11.161], [9.264, 9.726, 7.124], [2.372, 2.598, 15.614], [1.513, 6.796, 12.967], [1.624, 3.633, 6.95], [1.034, 9.858, 15.226], [4.052, 8.551, 12.885], [5.227, 0.574, 5.689], [7.465, 7.479, 10.24], [0.638, 4.596, 6.086], [1.33, 1.972, 12.376], [5.017, 7.252, 7.301], [3.018, 7.317, 12.517], [5.494, 10.509, 11.189], [9.304, 4.631, 7.978], [4.519, 5.859, 5.152], [5.155, 7.275, 5.675], [0.322, 10.137, 7.169], [8.016, 7.794, 13.195], [5.69, 1.026, 12.38], [6.736, 7.377, 5.291], [3.046, 9.719, 13.406], [4.384, 8.617, 5.254], [4.37, 9.854, 7.8], [9.342, 6.22, 11.564], [10.058, 3.844, 10.419], [0.279, 2.607, 13.334], [8.979, 3.137, 5.828], [0.317, 7.934, 12.758], [10.008, 3.449, 8.863], [2.956, 1.202, 14.976], [10.09, 4.056, 12.956], [3.877, 3.27, 21.461], [2.13, 6.926, 18.831], [9.12, 1.86, 20.976], [3.879, 1.898, 22.935], [2.13, 4.388, 21.159], [2.074, 2.66, 17.204], [0.378, 3.274, 21.456], [5.582, 5.027, 17.158], [5.843, 1.578, 18.945], [2.09, 5.412, 17.14], [5.625, 1.86, 20.975], [3.875, 7.158, 22.906], [9.278, 3.167, 17.328], [0.374, 8.39, 19.292], [5.496, 8.06, 17.342], [2.132, 9.645, 21.147], [5.837, 6.719, 18.706], [3.928, 3.069, 19.102], [7.377, 4.719, 22.98], [9.25, 0.457, 16.665], [3.874, 4.716, 22.981], [0.38, 8.528, 21.427], [5.625, 5.866, 22.545], [9.126, 4.385, 21.164], [3.996, 0.548, 19.279], [3.883, 9.954, 22.965], [9.13, 0.604, 22.553], [0.409, 9.624, 17.341], [5.625, 4.386, 21.169], [0.379, 4.719, 22.974], [7.38, 8.525, 21.431], [3.743, 4.338, 17.536], [0.376, 7.158, 22.899], [5.623, 7.113, 20.953], [2.273, 10.509, 17.503], [9.09, 1.811, 18.9], [5.634, 9.643, 21.15], [2.129, 7.118, 20.949], [0.238, 0.52, 18.827], [7.71, 5.912, 18.101], [7.374, 1.9, 22.937], [0.381, 9.956, 22.965], [0.379, 1.899, 22.926], [9.164, 2.107, 15.678], [3.881, 8.526, 21.429], [7.374, 7.159, 22.908], [7.542, 4.868, 16.31], [3.651, 8.354, 19.263], [1.296, 5.626, 11.781], [5.468, 0.631, 17.163], [9.121, 7.115, 20.95], [7.384, 9.955, 22.97], [0.158, 5.936, 18.429], [3.903, 5.857, 18.905], [9.38, 5.408, 15.78], [2.129, 5.866, 22.538], [7.404, 3.001, 15.43], [7.374, 3.272, 21.462], [0.469, 2.938, 19.418], [9.138, 7.205, 18.843], [9.127, 5.866, 22.54], [1.709, 7.949, 17.14], [7.345, 8.118, 19.323], [5.632, 0.604, 22.554], [2.133, 1.862, 20.974], [0.493, 6.436, 16.301], [9.13, 9.643, 21.148], [2.133, 0.604, 22.551], [7.531, 0.533, 18.958], [2.104, 1.514, 18.93], [4.127, 9.674, 17.757], [7.299, 3.034, 19.308], [3.724, 9.226, 15.752], [7.387, 9.554, 17.26], [5.416, 1.775, 15.15], [0.333, 4.093, 18.04], [6.757, 6.07, 14.81], [0.344, 10.309, 12.917], [3.609, 5.86, 10.813], [4.799, 7.659, 15.703], [7.454, 2.772, 12.191], [6.098, 6.288, 12.148], [9.594, 8.019, 16.977], [3.418, 1.501, 12.524]]}, "run_times": ["melt and quench of 2 cells with the learned potential PET-MAD, 64 runs (156 atoms): 2,071 to 7,393 s each on 4 vCPUs (AMD EPYC, Intel Xeon).", "r²SCAN relaxation, 126 runs (156 atoms): 105 to 1,042 s each on 16 vCPUs (AMD EPYC, Intel Xeon).", "HSE06 single point, 4 runs (156 atoms): 309 to 415 s each on 16 vCPUs (AMD EPYC)."]}